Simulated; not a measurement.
{"formula": "Hf2TiRu", "space_group": "P4/mmm", "property": "magnetic ground state among collinear orders", "method": {"name": "r²SCAN", "program": "dft", "known_error": "On metals with no moment on V to Ni or in an f shell in our tests, it told rightly whether a magnet has a net moment or is an antiferromagnet in 4 of 7, gave moments to 7 of 18 that have no magnetic order, and made weak magnets' moments several times too large. Its competing phases and elements may have used any of our builds. Put on one zero, their energies agreed within 0.13 meV per atom in nine of ten, but about one magnetic run in fifty ended in another state."}, "notes": ["The moments are spins alone, and a site's is that within a sphere whose radius is about 0.4 of its atom's shortest bond.", "The values with spin–orbit coupling rest on a further run, with no atom moved and the spins started along c. All the others leave it out.", "r²SCAN can give a metal moments that are too large, or that the real one lacks, and can choose the wrong order."], "caution": "Some of these results are doubtful; see the notes after them.", "structure": {"cell": {"a": 3.257, "c": 6.954}, "sites": [["Hf", "2g", 0, 0, 0.2695], ["Ti", "1c", 0.5, 0.5, 0], ["Ru", "1d", 0.5, 0.5, 0.5]], "relaxed_in": "r²SCAN", "starting_structure": "a calculated one from the Alexandria database"}, "values": {"magnetic_order": "antiferromagnetic", "kind_of_order_is_decided_in_this_method": true, "net_moment_μB_per_formula_unit": 0.0, "site_moments_μB": {"Ti": [1.14, -1.14]}, "with_spin_orbit": {"sizes_of_spin_moments_μB": {"Ti": 1.14}}, "without_it_on_the_same_k_points": {"sizes_of_spin_moments_μB": {"Ti": 1.15}}, "list_of_orders": [{"order": "the ground state's order (spins opposed in all of the Ti–Ti pairs at 3.22 Å and all at 7.05 Å)", "energy_meV_per_magnetic_atom": -98}, {"order": "spins opposed in all of the Ti–Ti pairs at 3.22 Å and none at 7.05 Å", "energy_meV_per_magnetic_atom": -69}, {"order": "spins opposed in half of the Ti–Ti pairs at 3.22 Å and none at 7.05 Å (0.6 μB on Ti)", "energy_meV_per_magnetic_atom": -16.4}, {"order": "parallel spins (0.2 μB on Ti)", "energy_meV_per_magnetic_atom": -3.1}, {"order": "no moments", "energy_meV_per_magnetic_atom": 0}]}, "ground_state": {"method": "r²SCAN", "program": "dft", "energy_above_hull_meV_per_atom": 57}, "notes_on_the_results": {"notes": ["By their coarse meshes of k-points, the list's energies can be several meV off.", "Spins are opposed in all of the Ti–Ti pairs at 3.26 Å and in none at 4.61 Å. The spins form alternating (111) layers, 2.2 Å apart.", "This is the lowest state found from 12 collinear starts. The list's distances and energies, per Ti, are from rougher runs with fewer k-points, on the structure relaxed from parallel spins. With the two compared states relaxed and with the full k-points, this state lies 111 meV per Ti below the state without moments."]}}